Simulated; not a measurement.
{"material": "amorphous In₆₉Ge₁₇Al₁₄ oxide", "family": "amorphous oxide semiconductors", "design": {"base": "In", "second": "Ge", "second_percent": 17, "third": "Al", "third_percent": 14, "fourth": null, "fourth_percent": 0}, "nominal_atomic_percent": {"Al": 5.42, "Ge": 6.58, "In": 26.69, "O": 61.32}, "method": "One cell of this glass, which learned potentials quenched from the melt and DFT then relaxed. One cell's values scatter about the glass's. Springs kept the hot anions from pairing. So fast a quench leaves more disorder than a real glass has, and the composition may really crystallise or unmix. VASP then calculated the cells in r²SCAN+rVV10 at one k-point, without spin. A cell counts as relaxed if no force is over 0.15 eV/Å. A learned potential proposes how the ions follow a strain or a field, and directions in which it slides are pinned. That can leave one cell's modulus a fifth too high. The moduli are Voigt's averages, an upper bound. Neighbours are counted within 1.32 times the cation's usual distance to its three nearest anions, and their means are over the cations. The mean bond length averages each kind of bond's median. The formation energy is from the elements' crystals and molecules, whose runs had their own cutoff and k-meshes, with no correction. The electrons' responses are plain r²SCAN's. The spectrum is of independent electrons on a finer mesh, with the empty bands raised by HSE06's shift. Tauc's line is fitted where α is 30,000 to 200,000 per cm, and no gap is given where it ends well below the cells' lowest transitions. The index is at 633 nm, from ε∞ in a finite field, with that spectrum's dispersion.", "check_against_measurements": {"summary": "Against measurements on dense films and bulk glasses of oxides and oxynitrides, this method's mean error, and its root-mean-square error in a change, were: density 1% low and 5% (45 cases); Young's modulus 18% low and 21% (29 cases); index 1% high and 3% (34 cases); dielectric constant κ 3% low and 37% (76 cases); Tauc gap 13% low and 23% (31 cases, and 1 with no value). Over amorphous materials of all sorts, they were 1% high and 2% for 50 bond lengths, and 1% high and 13% for 53 coordination numbers. No formation energy or thermal conductivity was compared.", "properties": {"density": {"bar": "met", "least_change_taken_as_resolved": "12%"}, "Young's modulus": {"bar": "missed, with an error in a change of 21% (23% among films), against a bar of 11% and 64% for predicting no change", "least_change_taken_as_resolved": "26%"}, "refractive index": {"bar": "missed, with an error in a change of 4.1% among films, against a bar of 3.5% and 19% for predicting no change", "least_change_taken_as_resolved": "7%"}, "dielectric constant κ": {"bar": "missed, with an error in a change of 37% (45% among films), against a bar of 15% and 90% for predicting no change", "least_change_taken_as_resolved": "57%"}, "mean bond length": {"bar": "missed, with an error in a change of 2.7% among films, against a bar of 2% and 22% for predicting no change", "least_change_taken_as_resolved": "4%"}, "mean coordination number": {"bar": "missed, with an error in a change of 13% (15% among films), against a bar of 10% and 69% for predicting no change", "least_change_taken_as_resolved": "17%"}}}, "atoms_in_the_cell": {"Al": 6, "Ge": 6, "In": 26, "O": 60}, "density_g_per_cm3": 6.036, "youngs_modulus_gpa": 121.409, "mean_coordination": 5.316, "mean_bond_length_angstrom": 2.063, "formation_energy_ev_per_atom": -2.01, "static_dielectric_constant": 14.183, "refractive_index": 2.008, "bulk_modulus_gpa": 117.621, "shear_modulus_gpa": 45.712, "electronic_dielectric_constant": 3.845, "hse06_gap_between_levels_at_gamma_ev": 2.59, "failures": [], "structure_from_the_learned_potential": {"cubic_cell_side_angstrom": 10.814, "positions_angstrom": {"Al": [[1.897, 3.229, 5.272], [0.964, 3.084, 0.733], [2.499, 0.268, 6.83], [4.809, 9.15, 7.641], [3.502, 3.171, 2.831], [5.769, 9.76, 0.855]], "Ge": [[5.711, 1.793, 1.262], [1.838, 0.471, 3.866], [9.408, 8.547, 5.139], [8.134, 5.724, 8.272], [1.47, 7.534, 4.151], [1.077, 5.88, 10.167]], "In": [[2.87, 6.251, 7.349], [0.048, 9.54, 2.085], [9.898, 2.491, 3.528], [0.66, 0.292, 9.607], [1.716, 3.193, 8.204], [8.927, 1.249, 0.593], [6.923, 4.322, 3.45], [10.095, 1.034, 6.243], [8.182, 9.966, 8.282], [4.435, 1.269, 9.224], [7.223, 7.595, 2.361], [8.801, 2.865, 8.404], [7.191, 4.427, 0.21], [9.214, 7.892, 10.668], [5.707, 7.517, 9.751], [10.369, 5.102, 5.679], [3.924, 4.552, 0.056], [0.292, 8.3, 7.487], [10.016, 5.679, 2.37], [2.559, 8.347, 0.807], [6.611, 1.684, 5.916], [4.521, 9.575, 4.24], [6.378, 7.112, 5.815], [5.241, 4.116, 7.246], [4.186, 5.816, 4.0], [7.581, 10.763, 3.411]], "O": [[4.603, 1.801, 2.589], [9.287, 10.71, 9.87], [2.819, 10.489, 5.136], [6.978, 0.396, 1.364], [7.876, 5.636, 1.866], [8.454, 1.486, 4.692], [7.068, 8.508, 0.342], [4.127, 7.682, 8.33], [10.601, 6.333, 0.398], [5.597, 5.692, 10.623], [0.085, 8.79, 4.245], [4.792, 4.529, 2.454], [1.668, 7.561, 6.032], [3.309, 7.694, 3.948], [0.264, 1.526, 0.428], [5.373, 2.899, 10.66], [2.172, 2.157, 3.693], [3.043, 4.178, 4.311], [3.846, 10.563, 7.783], [5.81, 9.223, 2.613], [1.142, 6.684, 8.613], [0.202, 0.581, 4.442], [1.054, 10.307, 7.58], [5.332, 2.089, 7.558], [1.3, 7.748, 2.33], [10.676, 2.002, 8.053], [9.291, 8.042, 1.939], [2.351, 1.986, 6.489], [7.081, 4.261, 8.307], [2.61, 6.274, 0.111], [6.278, 3.664, 5.359], [6.231, 9.445, 8.653], [9.506, 4.823, 7.618], [4.625, 5.837, 6.159], [0.081, 3.059, 5.289], [1.605, 4.603, 6.586], [7.073, 6.971, 7.683], [2.031, 10.324, 2.455], [8.122, 1.154, 7.371], [0.583, 5.976, 4.017], [2.61, 3.431, 1.268], [0.828, 9.299, 0.02], [5.256, 8.786, 6.0], [8.999, 4.538, 4.041], [8.232, 6.082, 9.961], [4.918, 0.405, 0.21], [10.627, 3.66, 1.96], [2.395, 1.589, 9.367], [9.54, 7.078, 6.064], [9.407, 9.765, 6.426], [5.938, 0.28, 4.616], [8.541, 2.985, 10.392], [7.129, 2.89, 1.886], [7.908, 8.716, 4.277], [6.27, 6.429, 3.916], [9.415, 8.262, 8.684], [4.472, 8.628, 0.318], [0.948, 4.118, 10.03], [3.556, 4.463, 8.609], [9.451, 0.312, 2.383]]}}, "structure_relaxed_by_dft": {"cubic_cell_side_angstrom": 10.771, "positions_angstrom": {"Al": [[1.876, 3.242, 5.252], [0.946, 3.06, 0.702], [2.516, 0.279, 6.756], [4.825, 9.112, 7.574], [3.467, 3.168, 2.815], [5.706, 9.709, 0.815]], "Ge": [[5.676, 1.785, 1.262], [1.847, 0.468, 3.83], [9.24, 8.486, 5.081], [8.3, 5.99, 8.326], [1.427, 7.481, 4.171], [1.098, 5.875, 10.168]], "In": [[2.873, 6.212, 7.314], [0.011, 9.511, 2.131], [9.862, 2.45, 3.481], [0.77, 0.273, 9.585], [1.749, 3.192, 8.178], [8.874, 1.124, 0.48], [6.881, 4.309, 3.431], [10.069, 1.017, 6.241], [8.103, 9.874, 8.198], [4.482, 1.236, 9.173], [7.165, 7.587, 2.326], [8.819, 2.989, 8.313], [7.211, 4.393, 0.188], [9.205, 7.983, 10.611], [5.652, 7.453, 9.688], [10.237, 5.059, 5.63], [3.94, 4.525, 0.092], [0.348, 8.322, 7.558], [9.944, 5.647, 2.333], [2.548, 8.304, 0.836], [6.613, 1.697, 5.926], [4.573, 9.503, 4.267], [6.524, 6.997, 5.833], [5.342, 4.177, 7.315], [4.199, 5.801, 4.026], [7.522, 0.067, 3.362]], "O": [[4.571, 1.796, 2.6], [9.277, 10.31, 9.866], [2.827, 10.42, 5.084], [6.947, 0.362, 1.302], [7.832, 5.611, 1.88], [8.442, 1.466, 4.723], [7.018, 8.473, 0.308], [4.066, 7.693, 8.267], [10.601, 6.397, 0.43], [5.603, 5.659, 10.608], [0.007, 8.69, 4.274], [4.757, 4.513, 2.434], [1.512, 7.463, 6.051], [3.261, 7.656, 4.056], [0.223, 1.514, 0.351], [5.385, 2.882, 10.604], [2.125, 2.165, 3.665], [2.995, 4.193, 4.271], [3.87, 10.539, 7.677], [5.699, 9.178, 2.558], [1.218, 6.721, 8.639], [0.22, 0.514, 4.459], [1.07, 10.296, 7.549], [5.406, 2.137, 7.586], [1.298, 7.743, 2.366], [10.654, 2.006, 8.051], [9.234, 8.059, 1.931], [2.357, 1.985, 6.442], [7.228, 4.4, 8.249], [2.627, 6.226, 0.19], [6.294, 3.686, 5.371], [6.164, 9.521, 8.66], [9.625, 4.996, 7.635], [4.656, 5.82, 6.163], [0.065, 3.025, 5.28], [1.604, 4.589, 6.562], [6.9, 6.965, 7.836], [1.976, 10.331, 2.371], [8.145, 1.136, 7.396], [0.496, 5.946, 4.02], [2.592, 3.383, 1.242], [0.826, 9.222, 10.753], [5.408, 8.719, 5.98], [8.953, 4.428, 3.994], [8.285, 6.055, 10.06], [4.83, 0.404, 0.24], [10.588, 3.649, 1.922], [2.44, 1.579, 9.326], [8.835, 6.889, 5.7], [9.403, 9.606, 6.466], [5.883, 0.341, 4.601], [8.454, 2.86, 10.293], [7.111, 2.843, 1.904], [7.847, 8.884, 4.134], [6.239, 6.437, 3.893], [9.292, 7.862, 8.49], [4.422, 8.585, 0.25], [0.924, 4.116, 9.979], [3.576, 4.461, 8.602], [9.432, 0.412, 2.356]]}}, "run_times": ["melt and quench on the learned potential PET-MAD-S 1.6 (with VASP's single points, to correct its pressure), 6 runs (98 to 101 atoms): 1,580 to 3,876 s each on 16 vCPUs (AMD EPYC, Intel Xeon).", "r²SCAN+rVV10 relaxation in VASP, 6 runs (98 to 101 atoms): 1,127 to 14,041 s each on 16 vCPUs (AMD EPYC).", "r²SCAN response to a field in VASP, 4 runs (98 to 101 atoms): 1,077 to 1,675 s each on 16 vCPUs (AMD EPYC, Intel Xeon).", "r²SCAN+rVV10 force constants in VASP, 4 runs (98 to 101 atoms): 1,762 to 1,874 s each on 16 vCPUs (AMD EPYC, Intel Xeon).", "r²SCAN+rVV10 elastic constants in VASP, 6 runs (98 to 101 atoms): 2,148 to 3,139 s each on 16 vCPUs (AMD EPYC, Intel Xeon).", "HSE06 levels in VASP, 4 runs (98 to 101 atoms): 99 to 490 s each on 16 vCPUs (AMD EPYC).", "r²SCAN optical spectrum in VASP, 4 runs (98 to 101 atoms): 1,003 to 2,238 s each on 16 vCPUs (AMD EPYC, Intel Xeon)."]}